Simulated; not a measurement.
{"formula": "CaFeSi4O10", "space_group": "P4/ncc", "property": "refractive index and optical absorption", "method": {"name": "r²SCAN+U by independent particles, moved to HSE06's gap, without excitons, local fields, phonons or spin–orbit coupling", "program": "dft", "known_error": "We have no test on magnets, and in our tests on 54 other crystals with direct gaps over 1.2 eV, it missed the refractive index measured below the gap by 3% on average."}, "notes": ["In a magnet one shift for all transitions is crude, and those within an ion's own shell, which colour many such crystals, are missing.", "The onsets share the error of HSE06's gap. In our tests on 44 magnetic insulators of 3d metals, HSE06 missed the measured gap, mostly an edge of absorption, by 0.7 eV on average, and was usually too wide.", "The remaining notes are on the crystal's structure and ground state.", "In our tests on oxides, the gap in r²SCAN with a U missed measured ones by 0.5 eV on average, and was about as often too wide as too narrow.", "r²SCAN+U can choose the wrong magnetic order, or give one to a crystal that really has none."], "caution": "The crystal's structure or ground state is in some doubt; see the notes after the results.", "structure": {"origin_choice": 2, "cell": {"a": 7.393, "c": 15.164}, "sites": [["Ca", "4b", 0.75, 0.25, 0], ["Fe", "4c", 0.25, 0.25, 0.0787], ["Si", "16g", 0.002, 0.0787, 0.3524], ["O", "8f", 0.5437, 0.4563, 0.25], ["O", "16g", -0.0002, 0.6454, 0.4185], ["O", "16g", 0.0005, 0.2038, 0.8726]], "relaxed_in": "r²SCAN+U (U = 2.5 eV on Fe)", "starting_structure": "a calculated one from the Materials Project"}, "values": {"refractive_index_at_long_wavelengths": 1.62, "electronic_permittivity": 2.61, "refractive_index_at_589_nm": 1.63, "refractive_index_at_589_nm_by_polarisation": {"across c": 1.63, "along c": 1.64}, "birefringence_at_long_wavelengths": 0.01, "birefringence_at_589_nm": 0.012, "abbe_number": 58, "onset_of_direct_absorption_at_1_per_μm_eV": 5.14, "onset_above_band_gap_eV": 0.83, "onset_of_direct_absorption_at_10_per_μm_eV": 6.57, "direct_absorption_at_589_nm_per_μm": 0, "efficiency_of_an_ideal_solar_cell_0.5_μm_thick_by_direct_absorption_percent": 0.0}, "ground_state": {"method": "r²SCAN+U", "program": "dft", "energy_above_hull_meV_per_atom": 15, "magnetic_order": "ferromagnetic", "kind_of_order_is_decided_in_this_method": false}, "notes_on_the_results": {"notes": ["Every transition is moved up by 0.72 eV, which makes the least direct gap 4.57 eV, as in HSE06. The band gap in HSE06 is 4.32 eV, and without a phonon or the flip of a spin nothing is absorbed between the two.", "The transition across r²SCAN+U's least direct gap, at Γ, is forbidden or nearly so: its Kane energy 2|p|²/m is under 0.01 eV. The first transition at that point whose mean Kane energy is 1 eV or more lies 2.03 eV higher.", "Direct absorption that is under 1 per μm, but can still matter in a thick piece, begins at the least direct gap of 4.57 eV.", "Some polarisation reaches 1 per μm at 5.04 eV, and at 6.43 eV all of them do, a spread of 1.39 eV. By axis, it is first reached at 6.43 eV across c and 5.04 eV along c. In between, the strongest absorption falls back to 1.8 per μm, at 5.69 eV.", "Up to 12 eV, the mean ε₂, smoothed by 0.1 eV, has peaks of 0.67 at 6.8 eV and 2.8 at 11.0 eV.", "The remaining notes are on the crystal's structure and ground state.", "The magnetic order is undecided, since the lowest states are too close to rank with confidence.", "The gap depends on the order: in r²SCAN+U and on the same k-points, another state, with opposed spins and no net moment, has a gap that is 0.15 eV wider."]}, "run_times": {"this_property": ["HSE06 single point with band energies (64 atoms, 8 k-points, bands at 3 k-points, spin-polarised): 60 s on 32 vCPUs (AMD EPYC).", "r²SCAN+U single point with independent-particle optics (64 atoms, 75 k-points, 433 bands, k·p interpolation between the k-points, spin-polarised): 2.9 min on 16 vCPUs (AMD EPYC).", "r²SCAN+U single point with independent-particle optics (64 atoms, 75 k-points, 1 k-point for the optics, 146 empty bands, spin-polarised): 2.6 min on 16 vCPUs (AMD EPYC).", "Together these used 2.0 vCPU-hours."]}}